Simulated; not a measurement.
{"formula": "K2CaTa2O7", "space_group": "I4/mmm", "property": "electric field gradients and quadrupole couplings", "method": {"name": "r²SCAN", "program": "dft", "known_error": "In our tests on 74 crystals, 83 quadrupole couplings of various elements lay typically 10% from the measured ones, and within 25% four times in five, though small ones can be far off."}, "notes": ["The gradients are for atoms at rest. Vzz is the tensor's principal value of largest size. A coupling is the size of eQVzz/h, for the isotope's tabulated quadrupole moment Q (Stone, IAEA, INDC(NDS)-0833, 2021). A site's number counts its element's sites in the structure's order.", "Spin–orbit coupling is left out, which can move the gradients at and beside Ta. In our tests it moved some heavy elements' by next to nothing, and Bi's in Bi₂Se₃ by over half.", "The remaining notes are on the crystal's structure and ground state.", "The gap in r²SCAN is typically 20 to 30% too narrow, by our tests."], "values": {"sites": {"K": {"Vzz_1e21_V_per_m2": 0.37, "asymmetry": 0.0, "Vzz_axis": "along c (towards a neighbouring O)", "isotope": "39K", "quadrupole_coupling_size_MHz": 0.543, "highest_NQR_line_MHz": 0.272}, "Ca": {"Vzz_1e21_V_per_m2": 0.35, "asymmetry": 0.0, "isotope": "43Ca", "quadrupole_coupling_size_MHz": 0.346, "highest_NQR_line_MHz": 0.074}, "Ta": {"Vzz_1e21_V_per_m2": -23.0, "asymmetry": 0.0, "isotope": "181Ta", "quadrupole_coupling_size_MHz": 1762, "highest_NQR_line_MHz": 378}, "O1": {"Vzz_1e21_V_per_m2": 0.74, "asymmetry": 0.0, "isotope": "17O", "quadrupole_coupling_size_MHz": 0.455, "highest_NQR_line_MHz": 0.137}, "O2": {"Vzz_1e21_V_per_m2": -3.09, "asymmetry": 0.0, "isotope": "17O", "quadrupole_coupling_size_MHz": 1.91, "highest_NQR_line_MHz": 0.574}, "O3": {"Vzz_1e21_V_per_m2": -2.51, "asymmetry": 0.62, "isotope": "17O", "quadrupole_coupling_size_MHz": 1.56, "highest_NQR_line_MHz": 0.439}}}, "structure": {"cell": {"a": 3.958, "c": 21.664}, "sites": [["K", "4e", 0, 0, 0.1932], ["Ca", "2a", 0, 0, 0], ["Ta", "4e", 0, 0, 0.4048], ["O", "2b", 0, 0, 0.5], ["O", "4e", 0, 0, 0.319], ["O", "8g", 0, 0.5, 0.0851]], "relaxed_in": "r²SCAN", "starting_structure": "a calculated one, made by putting other elements into a structure from the Materials Project or the Crystallography Open Database and relaxing it with the learned potential PET-OMat"}, "ground_state": {"method": "r²SCAN", "program": "dft", "energy_above_hull_meV_per_atom": 9, "magnetic_order": "none"}, "run_times": {"this_property": ["r²SCAN single point with electric field gradients (12 atoms, 256 k-points): 12 s on 4 vCPUs (Intel Xeon)."]}}